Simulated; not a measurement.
{"formula": "LaAuOSe", "space_group": "Cmme", "property": "dielectric response", "method": {"name": "r²SCAN perturbation theory, at 0 K", "program": "dft", "known_error": "In our tests against measurements, in r²SCAN, electronic permittivities over 5, in transition metals' compounds, were typically 16% too high (12 crystals), and static ones under 20 in those compounds were 13% off (10, mostly measured at room temperature)."}, "notes": ["In our tests on crystals that have gaps under 1.5 eV and no Pb or Bi, the electronic permittivity was up to 40% off.", "The indices and the reflectance, at normal incidence, hold well below the gap and above the vibrations, and the polarisability is by Clausius and Mossotti's relation. A single permittivity is a mean over directions, and the single index and the reflectance follow from the mean electronic permittivity. The principal indices are listed lowest first, and the birefringence is their spread.", "Tensors have x along a and y in the plane of a and b, and a Born tensor is that of the atom at its site's listed position, with a row for each direction of the field.", "The listed frequencies are harmonic, at Γ and transverse, with each degenerate set given once. Stability away from Γ wasn't calculated.", "The values leave out spin–orbit coupling.", "The remaining notes are on the crystal's structure and ground state.", "In our tests on compounds of Rh, Ir, Pd, Pt or Au with oxygen or a halogen, the gap in r²SCAN was typically 30 to 50% narrower than HSE06's, which may itself be too wide."], "caution": "Some of these results are doubtful; see the notes after them.", "structure": {"cell": {"a": 5.89, "b": 5.915, "c": 9.538}, "sites": [["La", "4g", 0, 0.25, 0.3747], ["Au", "4e", 0.25, 0.25, 0], ["O", "4b", 0.25, 0, 0.5], ["Se", "4g", 0, 0.25, 0.7895]], "relaxed_in": "r²SCAN", "starting_structure": "a calculated one from the Open Quantum Materials Database"}, "values": {"static_permittivity": 18.1, "electronic_permittivity": 7.75, "ionic_permittivity": 10.3, "refractive_index": 2.78, "principal_refractive_indices": [2.6, 2.784, 2.957], "birefringence": 0.357, "reflectance_below_the_gap": 0.222, "electronic_polarisability_Å3_per_formula_unit": 13.7, "static_permittivity_tensor": [[20.0, 0, 0], [0, 18.6, 0], [0, 0, 15.7]], "electronic_permittivity_tensor": [[8.75, 0, 0], [0, 7.75, 0], [0, 0, 6.76]], "born_charges_e": [{"site": "La", "mean": 4.71, "tensor": [[4.68, 0, 0], [0, 4.55, 0], [0, 0, 4.91]]}, {"site": "Au", "mean": 0.74, "tensor": [[0.87, 0, 1.05], [0, 0.74, 0], [0.5, 0, 0.62]]}, {"site": "O", "mean": -3.37, "tensor": [[-3.21, 0, 0], [0, -3.22, 0], [0, 0, -3.67]]}, {"site": "Se", "mean": -2.09, "tensor": [[-2.33, 0, 0], [0, -2.07, 0], [0, 0, -1.87]]}], "infrared_active_frequencies_cm-1": [40, 46, 62, 74, 85, 99, 178, 220, 271, 282, 425], "permittivity_that_each_adds": [0.01, 0.41, 0.38, 0.77, 1.08, 1.53, 0.76, 0.56, 2.08, 1.82, 0.96], "other_optical_frequencies_cm-1": [74, 88, 116, 123, 149, 176, 209, 300, 398, 403], "highest_polar_longitudinal_frequency_cm-1": 514}, "ground_state": {"method": "r²SCAN", "program": "dft", "energy_above_hull_meV_per_atom": 0, "magnetic_order": "none"}, "notes_on_the_results": {"notes": ["The k-mesh may be coarse for the vibrations. It wasn't refined further, since a small error in their forces would change the static permittivity by under 4%.", "The least direct gap is only 1.48 eV in r²SCAN, whose gaps are usually too narrow, so the electronic permittivity and the figures that grow with it may be too large. In our tests r²SCAN's ε∞ was 7% above measurement in GaAs, but 29% in Cu₂O, whose band edge has d states.", "Of the 10.3 that the ions add to the mean permittivity, 2.08 comes from the vibration at 271 cm⁻¹ (kinetic energy 91% O), 1.82 from that at 282 cm⁻¹ (91% O) and 1.53 from that at 99 cm⁻¹ (78% Se and 17% La). The lowest vibration that adds 0.1 or more is at 46 cm⁻¹ (63% Au and 33% La), and adds 0.41. The polar vibrations' mean frequency, weighted by what each adds and taken over inverse squares, is 112 cm⁻¹.", "The lowest optical vibration's kinetic energy is 51% Au and 42% La, and the highest one's 91% O.", "The structure's symmetry forbids piezoelectricity."]}, "run_times": {"this_property": ["r²SCAN DFPT Γ-point phonons, permittivity and Born charges with their ground state (8 atoms, 128 k-points, 432-point k-mesh for the density and further k-points of its own for the field's response): 51 s on 16 vCPUs (AMD EPYC)."]}}